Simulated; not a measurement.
{"formula": "K2CrO4", "space_group": "Pnma", "property": "elastic stiffness", "method": {"name": "r²SCAN, from the stresses under strains of about 1% with the atoms relaxed, at 0 K", "program": "dft", "known_error": "In our tests of r²SCAN on semiconductors and insulators without moments, the bulk modulus was typically 6% from the measured one (167 crystals), and the shear modulus 4%, mostly too high (57)."}, "notes": ["The constants are the independent ones, in Voigt's notation, with x along a and y in the plane of a and b.", "The remaining notes are on the crystal's structure and ground state.", "In a chromate or an alkali metal's vanadate, the gap in r²SCAN can be too wide, as four were by 15 to 23% in our tests."], "caution": "Some of these results are doubtful; see the notes after them.", "structure": {"cell": {"a": 7.633, "b": 5.856, "c": 10.348}, "sites": [["K", "4c", 0.0128, 0.25, 0.198], ["K", "4c", 0.3364, 0.25, 0.9153], ["Cr", "4c", 0.2712, 0.25, 0.5781], ["O", "4c", 0.2001, 0.25, 0.4279], ["O", "4c", 0.4855, 0.25, 0.5813], ["O", "8d", 0.1959, 0.0214, 0.651]], "relaxed_in": "r²SCAN", "starting_structure": "a measured one from the Crystallography Open Database"}, "values": {"bulk_modulus_GPa": null, "shear_modulus_GPa": null, "young_modulus_GPa": null, "poisson_ratio": null, "elastically_stable": false, "elastic_constants_GPa": {"C11": 64.6, "C12": 19.9, "C13": 19.1, "C22": 44.4, "C23": 17.2, "C33": 52.3, "C44": -0.7, "C55": 18.5, "C66": 15.7}, "density_g_per_cm3": 2.79}, "measured": ["Measured: density 2.72 g/cm³ (293 K).", "Measured: density 2.732 g/cm³.", "Measured: density 2.73 g/cm³ (tarapacaite)."], "ground_state": {"method": "r²SCAN", "program": "dft", "energy_above_hull_meV_per_atom": 0, "magnetic_order": "none"}, "notes_on_the_results": {"notes": ["The crystal is mechanically unstable, and has no moduli: the strain ε₄ lowers its energy. That strain's stiffness is so near zero that a small error could reverse this."]}, "run_times": {"this_property": ["r²SCAN relaxation in a fixed cell for the elastic constants, 2 runs (28 atoms, 54 k-points, 5 steps): 1.8 to 2.1 min each on 4 vCPUs (Intel Xeon).", "r²SCAN relaxation in a fixed cell for the elastic constants, 4 runs (28 atoms, 54 k-points): from 10 s (3 steps) to 40 s (5 steps) on 16 vCPUs, summing to 1.7 min.", "r²SCAN relaxation in a fixed cell for the elastic constants (28 atoms, 54 k-points, 5 steps): 4 s on one H100 GPU.", "Together these used 43 vCPU-minutes and 4 s of an H100."]}}